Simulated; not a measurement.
{"formula": "MgSiP2", "space_group": "I-42d", "property": "infrared spectrum", "method": {"name": "r²SCAN, from the harmonic vibrations at Γ and the Born charges", "program": "dft", "known_error": "In our tests of r²SCAN on 200 measured infrared and Raman lines of 41 crystals, half of the frequencies were within 1.6% and nine in ten within 7%, soft ones worst, but no intensity was compared with a measurement."}, "notes": ["By symmetry, the optical modes are A1 + 3B1, seen in Raman spectra alone; 3B2 + 6E, seen in both Raman and infrared spectra; and 2A2, seen in neither.", "The lines are at their harmonic, transverse frequencies. Stability away from Γ wasn't calculated. Only some are described one by one, mostly the strongest. Intensities are areas, averaged over directions and for a mole of the formula as it's written. A relative one has the largest as 100. Brackets give the direction of the field that is absorbed. Only the main shares of the kinetic energy are given. A line with no motion named may still stretch bonds.", "The remaining notes are on the crystal's structure and ground state.", "The gap in r²SCAN is typically 20 to 30% too narrow, by our tests."], "structure": {"cell": {"a": 5.721, "c": 10.195}, "sites": [["Mg", "4a", 0, 0, 0], ["Si", "4b", 0, 0, 0.5], ["P", "8d", 0.2927, 0.25, 0.125]], "relaxed_in": "r²SCAN", "starting_structure": "a calculated one from the Open Quantum Materials Database"}, "values": {"infrared_active_lines": 9, "strongest_line_cm-1": 481, "its_intensity_km_per_mol": 908, "total_intensity_km_per_mol": 1927, "highest_polar_longitudinal_frequency_cm-1": 521, "lines": [{"frequency_cm-1": 133, "symmetry": "E (⊥ c)", "relative_intensity": 0, "raman_active": true, "kinetic_energy": "P 55%, Mg 38%"}, {"frequency_cm-1": 319, "symmetry": "E (⊥ c)", "relative_intensity": 24, "raman_active": true, "kinetic_energy": "Mg 62%, Si 21%, P 17%"}, {"frequency_cm-1": 334, "symmetry": "B2 (∥ c)", "relative_intensity": 32, "raman_active": true, "kinetic_energy": "P 62%, Mg 33%"}, {"frequency_cm-1": 336, "symmetry": "E (⊥ c)", "relative_intensity": 17, "raman_active": true, "kinetic_energy": "Mg 58%, P 41%"}, {"frequency_cm-1": 458, "symmetry": "E (⊥ c)", "relative_intensity": 4, "raman_active": true, "kinetic_energy": "Si 56%, P 42%", "motion": "stretches Si–P"}, {"frequency_cm-1": 471, "symmetry": "B2 (∥ c)", "relative_intensity": 35, "raman_active": true, "kinetic_energy": "P 56%, Si 44%", "motion": "stretches Si–P"}, {"frequency_cm-1": 481, "symmetry": "E (⊥ c)", "relative_intensity": 100, "raman_active": true, "kinetic_energy": "Si 55%, P 44%", "motion": "stretches Si–P"}], "all_absorbing_lines_cm-1": [133, 170, 208, 319, 334, 336, 458, 471, 481], "their_relative_intensities": [0, 0, 1, 24, 32, 17, 4, 35, 100]}, "ground_state": {"method": "r²SCAN", "program": "dft", "energy_above_hull_meV_per_atom": 0, "magnetic_order": "none"}, "notes_on_the_results": {"notes": ["The Born charges, as means over directions and each element's atoms, are 1.96 for Mg, 2.33 for Si and −2.14 for P."]}, "run_times": {"this_property": ["r²SCAN DFPT Γ-point phonons, permittivity and Born charges with their ground state (8 atoms, 5×5×5 k-mesh, 6×6×6 k-mesh for the field's response in a reduced basis): 1.7 min on 16 vCPUs (AMD EPYC)."]}}